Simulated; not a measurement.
{"formula": "La2Cu4Sn3Ge", "space_group": "P-4m2", "property": "optical response and colour of a metal", "method": {"name": "r²SCAN", "program": "dft", "known_error": "In our tests on 21 metals, its reflectance near 633 nm missed the measured one by 4 percentage points in the median, but by 19 to 28 in copper, TiN and AuAl₂, and in an earlier test by 38 in VN."}, "notes": ["The spectrum is that of independent particles, without local fields or spin–orbit coupling. The free electrons' damping isn't calculated, but taken as 0.1 eV. The transitions between bands are smeared by 0.1 eV, and their lifetimes, which would smooth peaks and dips, are left out.", "A reflectance is a flat surface's at normal incidence, and the colour is that of its mirror reflection in daylight. They and ε are means over polarisations. The film is free-standing and has that mean ε, and the sunlight is AM1.5G. The sphere is far smaller than the wavelength, and a value for a range is a mean over photon energy.", "r²SCAN puts the filled d bands of Cu too high, so any transitions from them begin too low, in a true metal by some tenths of an eV. r²SCAN misplaces the f levels of La, so the transitions from or to them are unreliable.", "The lowest plasmon is taken as the first energy at which ε₁ rises through zero with an ε₂ under 2, or under 5 if that zero is sharp. The strongest peak of energy loss can lie far higher. Over 8 eV ε₁ often grazes zero, so the plasmon can be many eV wide, and another zero could have counted. Its energy hasn't been tested against measurement."], "values": {"unscreened_plasma_energy_of_free_electrons_eV": 4.26, "least_unscreened_plasma_energy_over_polarisations_eV": 3.63, "polarisation_of_plasmon_and_onset": "across c", "lowest_plasmon_eV": 13.37, "interband_onset_eV": null, "reflectance_percent": {"450 nm": 49, "550 nm": 52, "633 nm": 52, "650 nm": 53}, "permittivity_at_633_nm": {"ε1": -0.2, "ε2": 18}, "interband_ε2": {"0.5 eV": 73, "0.75 eV": 34, "1 eV": 22, "1.25 eV": 17, "1.5 eV": 16, "2 eV": 18, "3 eV": 14, "5 eV": 7.9}, "plasmonic_quality_−ε1/ε2_at_633_nm": 0.01, "colour_CIELAB": {"L*": 77, "a*": -1, "b*": 2, "C*": 2}, "sunlight_absorbed_by_an_opaque_piece_percent": 42, "daylight_through_a_10_nm_film_percent": 26, "width_of_hyperbolic_range_eV": 0.0, "absorption_of_a_small_sphere_in_water_um2_per_um3": {"400 to 700 nm": 16, "700 to 1350 nm": 7.0}, "mean_interband_ε2_from_800_to_2500_nm": 29}, "structure": {"cell": {"a": 4.46, "c": 10.405}, "sites": [["La", "2g", 0, 0.5, 0.2497], ["Cu", "1a", 0, 0, 0], ["Cu", "1b", 0.5, 0.5, 0], ["Cu", "2g", 0, 0.5, 0.6237], ["Sn", "1c", 0.5, 0.5, 0.5], ["Sn", "2g", 0, 0.5, 0.8707], ["Ge", "1d", 0, 0, 0.5]], "relaxed_in": "r²SCAN", "starting_structure": "a calculated one from the Alexandria database"}, "ground_state": {"method": "r²SCAN", "program": "dft", "energy_above_hull_meV_per_atom": 31, "magnetic_order": "none"}, "notes_on_the_results": {"notes": ["The free electrons' plasma energy is 4.26 eV (4.5 across c and 3.6 along c). The plasmon is given for light polarised across c, where the crystal conducts best. That polarisation's ε₁ first rises through zero at 1.57 eV, but with an ε₂ of 18 that is too damped to count as a plasmon. The lowest zero that is sharp, or has little loss, is the plasmon at 13.37 eV.", "For light polarised across c, the ε₂ of the transitions between bands is already over 1 at 0.3 eV, the lowest energy that is looked at, so no onset is given. A clear window, in which it stays under 1 just above the plasmon, is looked for only where the plasmon lies under 5 eV.", "At 633 nm, by axis, ε is −1.1 + 19i across c and 1.6 + 16i along c. Depending on the polarisation, it reflects 54% across c and 49% along c, a contrast of 5 points.", "The absorption of a small sphere of it in water has no strong, clear peak between 0.5 and 5 eV, but rises to 64 μm² per μm³ by 5 eV. The sphere's plasmon needs ε₁ near −3.5 and a small ε₂.", "From 1.75 eV to 3.38 eV, ε₁ is negative for one polarisation and positive for another, and that is the widest of several such stretches. But to count as hyperbolic it has to be larger in size than ε₂ in both, and no such range is 0.05 eV wide. Within that stretch it comes nearest at 2.60 eV, where ε is −3.1 + 15i across c and 2.2 + 14i along c."]}, "run_times": {"this_property": ["r²SCAN single point with independent-particle optics (10 atoms, 294 k-points, 147-point k-mesh for the optics, 162 bands, k·p interpolation between the k-points): 2.3 min on 4 vCPUs (AMD EPYC)."]}}